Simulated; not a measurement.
{"formula": "ZrSnTe", "space_group": "P4/nmm", "property": "dilute substitutional solute", "of": {"solute": "Al"}, "method": {"name": "r²SCAN supercell, relaxed in a fixed cell and corrected for its strain", "program": "dft", "known_error": "In pure non-magnetic metals, plain r²SCAN missed 22 measured heats of solution by 0.13 eV on average and up to 0.5, 32 changes of volume by 0.6 Å³ and up to 3.8, with transition metals' the worst, and 18 bindings with a vacancy by 0.07 eV and up to 0.2, and all three heats at saturation were 0.3 to 0.7 eV too high; no compound was checked."}, "notes": ["One atom of Al took the place of one of Sn or Te or Zr in a supercell of 48 atoms that repeats every 11.6 Å, and the atoms were relaxed in the fixed cell. Each of three unlike sites was calculated.", "The values leave out spin–orbit coupling."], "structure": {"origin_choice": 2, "cell": {"a": 4.095, "c": 8.785}, "sites": [["Zr", "2c", 0.25, 0.25, 0.2635], ["Sn", "2a", 0.75, 0.25, 0], ["Te", "2c", 0.25, 0.25, 0.6198]], "relaxed_in": "r²SCAN", "starting_structure": "a calculated one from the Materials Project"}, "values": {"replaces": "Sn", "heat_of_solution_from_its_element_eV": -0.47, "chemical_potential_of_the_replaced_atom_for_that_heat_from_its_element_eV": -0.2, "heat_of_solution_at_saturation_eV": -0.11, "change_of_volume_Å3_per_solute_atom": -8.6}, "ground_state": {"method": "r²SCAN", "program": "dft", "energy_above_hull_meV_per_atom": 0, "magnetic_order": "none"}, "notes_on_the_results": {"notes": ["Its heat of solution on Sn is −0.47 eV, counted from fcc Al (space group Fm-3m), so dissolving it gives off heat. That is for the growth of the host that favours the solute most, with a chemical potential, counted from the element at 0 K, of −0.20 eV for Sn, in equilibrium with solid Zr₅Sn₄ from the Materials Project and solid Zr₃Te₄ (structure by analogy). The heat would be 1.08 eV on Te and 1.57 eV on Zr, in the growth that favours each. So those differences needn't be site preferences. The Al prefers the site of Sn to that of Te by 1.57 eV where the host is grown poorest in Sn, the site of Sn to that of Te by 1.47 eV where it is poorest in Te, and the site of Sn to that of Te by 1.65 eV where it is poorest in Zr. At saturation the heat on Sn is −0.11 eV, with chemical potentials, counted from the elements at 0 K, of −0.28 eV for Al and −0.12 eV for Sn, in equilibrium with solid ZrTe₂ from the Materials Project and solid ZrAl₂ from the Materials Project. With little or no cost even then, it may dissolve far beyond the dilute limit, or form a compound that isn't listed.", "With the Al on Sn, relaxing moves the nearest atoms: 4 Sn by 0.09 Å inwards; 4 Zr by 0.01 Å inwards. The Al stays on the site, and as nearest neighbours has 4 Sn at 2.80 Å and 4 Zr at 3.08 Å. By the cell's stress and the host's bulk modulus, each atom of Al would shrink the crystal by 8.6 Å³, or 35% of a mean atom's volume. For the fixed cell's strain, 0.01 eV has been taken off its energy there. This state has no moments, and no run started with one on the solute.", "On Te the Al would change the volume by −3.8 Å³, and has 5 Zr at 2.92 to 3.68 Å, 4 Sn at 3.50 Å and 4 Te at 3.78 Å. On Zr it would change the volume by +2.7 Å³, and has 5 Te at 3.04 Å and 4 Sn at 3.17 Å.", "No site between the atoms was calculated. Each cell was relaxed again after the Al had been pushed 0.3 Å off its place, so that no symmetry could hold it. That gained no more than 0.02 eV. A lower form may still have been missed. Zero-point motion and the entropy of vibrations are left out."]}, "run_times": {"this_property": ["Choice of a supercell: 4 s on 16 vCPUs (AMD EPYC).", "r²SCAN single point, 3 runs (6 atoms, 1,000 k-points): 17 to 19 s each on 4 vCPUs (AMD EPYC), summing to 54 s.", "r²SCAN single point, 6 runs (48 atoms): from 23 s (16 k-points, spin-polarised) to 91 s (5×5×5 k-mesh) on 16 vCPUs (AMD EPYC), summing to 4.9 min.", "r²SCAN relaxation in a fixed cell, 9 runs (48 atoms, 16 k-points): from 22 s (5 steps) to 76 s (6 steps) on 16 vCPUs (AMD EPYC), summing to 6.3 min.", "Together these used 3.1 vCPU-hours.", "Its runs, timed or not, include those on the perfect crystal, but not any shared ones behind its elements' energies and its competing phases."]}}